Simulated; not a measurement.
{"formula": "ZnSc5S8", "space_group": "F-43m", "property": "electric field gradients and quadrupole couplings", "method": {"name": "r²SCAN", "program": "dft", "known_error": "In our tests on 74 crystals, 83 quadrupole couplings of various elements lay typically 10% from the measured ones, and within 25% four times in five, though small ones can be far off."}, "notes": ["The gradients are for atoms at rest. Vzz is the tensor's principal value of largest size. A coupling is the size of eQVzz/h, for the isotope's tabulated quadrupole moment Q (Stone, IAEA, INDC(NDS)-0833, 2021). A site's number counts its element's sites in the structure's order."], "caution": "Some of these results are doubtful; see the notes after them.", "values": {"sites": {"Zn": {"Vzz_1e21_V_per_m2": 0.0}, "Sc1": {"Vzz_1e21_V_per_m2": 0.0}, "Sc2": {"Vzz_1e21_V_per_m2": 0.09, "asymmetry": 0.0, "Vzz_axis": "along ⟨111⟩", "isotope": "45Sc", "quadrupole_coupling_size_MHz": 0.49, "highest_NQR_line_MHz": 0.105}, "S1": {"Vzz_1e21_V_per_m2": 0.73, "asymmetry": 0.0, "isotope": "33S", "quadrupole_coupling_size_MHz": 1.23, "highest_NQR_line_MHz": 0.613}, "S2": {"Vzz_1e21_V_per_m2": 5.41, "asymmetry": 0.0, "isotope": "33S", "quadrupole_coupling_size_MHz": 9.08, "highest_NQR_line_MHz": 4.54}}}, "structure": {"cell": {"a": 10.609}, "sites": [["Zn", "4a", 0, 0, 0], ["Sc", "4c", 0.25, 0.25, 0.25], ["Sc", "16e", 0.6282, 0.6282, 0.6282], ["S", "16e", 0.3829, 0.3829, 0.3829], ["S", "16e", 0.871, 0.871, 0.871]], "relaxed_in": "r²SCAN", "starting_structure": "a calculated one from the Alexandria database"}, "ground_state": {"method": "r²SCAN", "program": "dft", "energy_above_hull_meV_per_atom": 62, "magnetic_order": "none"}, "notes_on_the_results": {"notes": ["At Sc2, a coarser mesh of k-points changes the gradient by 21%.", "At S1 and S2, a coarser mesh of k-points may change the gradient by up to a quarter, or by 0.04 × 10²¹ V/m² where it is small.", "The remaining notes are on the crystal's structure and ground state.", "The ground state's Fermi level lies about 0.6 eV above a gap of about 1.8 eV, with 1 electron between them for every 14 atoms."]}, "run_times": {"this_property": ["r²SCAN single point with electric field gradients, 2 runs (14 atoms): 15 s (7×7×7 k-mesh) and 27 s (9×9×9 k-mesh) on 4 vCPUs (AMD EPYC)."]}}